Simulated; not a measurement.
{"formula": "ZrFeAs", "space_group": "I4/mmm", "property": "relaxed structure and formation energy", "method": {"name": "r²SCAN", "program": "dft", "known_error": "On magnetic metals in our tests, it missed measured formation enthalpies by 0.08 eV per atom and volumes by 2% on average. Its competing phases and elements may have used any of our builds. Put on one zero, their energies agreed within 0.13 meV per atom in nine of ten, but about one magnetic run in fifty ended in another state."}, "notes": ["A learned potential took the relaxation's first steps, and DFT finished it. No distortion of lower symmetry was looked for, except any that an order of spins or orbitals brings, so the crystal may be unstable against one.", "The hull is built from a list of measured and predicted phases of these elements, in the same method. Most of those were relaxed by a learned potential and then loosely by DFT, which in a few left the potential's cell as it was.", "In our tests the cohesive energies of 22 transition metals missed by 0.4 eV per atom on average, and a compound carries its elements' errors in proportion.", "The states at the Fermi level are averaged over about 0.1 eV.", "r²SCAN puts the magnetic metals Cr, Fe and Co too low in energy beside many of their compounds, so one that has been made can seem unstable, most of all where that element is among its competing phases. In our tests, the formation energies of CoSb, Co₂P, Zr₂Co, HfCo₂, FeGe, FeSi and Cr₃Si lay about 0.1 to 0.2 eV per atom above measured ones, but those of Pt's alloys with Cr or Fe (CrPt₃, FePt, FePt₃ and Fe₃Pt) lay about as far below.", "In square sheets of Fe in tetrahedra, r²SCAN gives moments that are too large, and often a gap. Real crystals with such sheets are mostly metals, with smaller moments or, as in FeSe and LiFeAs, no magnetic order.", "r²SCAN can give a metal moments that are too large, or that the real one lacks, and can choose the wrong order."], "caution": "Some of these results are doubtful; see the notes after them.", "structure": {"cell": {"a": 3.782, "c": 13.623}, "sites": [["Zr", "4e", 0, 0, 0.1678], ["Fe", "4c", 0, 0.5, 0], ["As", "4e", 0, 0, 0.3715]], "relaxed_in": "r²SCAN", "before_relaxation": {"source": "a calculated one from the Alexandria database", "space_group": "I4/mmm", "cell": {"a": 3.799, "c": 13.474}, "sites": [["Zr", "4e", 0, 0, 0.167], ["Fe", "4c", 0, 0.5, 0], ["As", "4e", 0, 0, 0.3752]]}}, "values": {"formation_energy_eV_per_atom": -0.812, "energy_above_hull_meV_per_atom": 75, "cohesive_energy_eV_per_atom": 5.22, "band_gap_eV": 0.0, "states_at_fermi_level_per_eV_per_atom": 0.38, "unenhanced_sommerfeld_coefficient_mJ_per_K2_per_mol_of_atoms": 0.91, "density_g_per_cm3": 7.57, "volume_Å3_per_atom": 16.24, "magnetic_order": "ferromagnetic", "kind_of_order_is_decided_in_this_method": false, "net_moment_μB_per_formula_unit": 2.45, "dimensions_of_bonding": 3, "is_polar": false, "nearest_neighbours_Å": {"Fe–As": 2.58, "Zr–As": 2.73}, "neighbours": {"Zr": "5 As (4 at 2.73 and 1 at 2.78 Å), 4 Fe at 2.97 Å and 8 Zr (4 at 3.49 and 4 at 3.78 Å)", "Fe": "4 As at 2.58 Å, 4 Fe at 2.67 Å and 4 Zr at 2.97 Å", "As": "4 Fe at 2.58 Å and 5 Zr (4 at 2.73 and 1 at 2.78 Å)"}, "lowest_mixture_of_other_formulas": [{"formula": "ZrAs", "space_group": "P6_3/mmc", "share_of_atoms": 0.667, "formation_energy_eV_per_atom": -1.332, "structure_is_from": "the Materials Project"}, {"formula": "Fe", "share_of_atoms": 0.333}], "energy_above_that_mixture_meV_per_atom": 75}, "notes_on_the_results": {"notes": ["Through its 5 As, Zr shares edges with 8 Zr and 4 Fe, and corners with 4 Zr (Zr–As–Zr 157°) and 12 Fe. Through its 4 As, Fe shares edges with 4 Zr and 6 Fe, and corners with 12 Zr.", "The formation energy is relative to ω-Zr (lower in r²SCAN than its usual form), ferromagnetic bcc Fe and black As (not its usual form).", "Another structure of this formula, one built by analogy with a form of ZrRuAs, in space group P-62m, lies 41 meV per atom above the crystal.", "The magnetic order is undecided, since the lowest states are too close to rank with confidence."]}, "run_times": {"relaxation_and_ground_state": ["The learned potential PET-OMat, first guess at the structure, which DFT may not use (6 atoms): 12 s on 4 vCPUs (AMD EPYC).", "r²SCAN single point, 8 runs: from 10 s (6 atoms, 512 k-points, light settings) to 33 s (6 atoms, 972 k-points, spin-polarised) on 4 vCPUs (Intel Xeon), summing to 2.5 min.", "r²SCAN single point, 8 runs (spin-polarised): from 11 s (12 atoms, 256 k-points, light settings) to 62 s (24 atoms, 128 k-points, light settings) on 16 vCPUs, summing to 4.0 min.", "r²SCAN relaxation, 3 runs (spin-polarised): from 17 s (6 atoms, 400 k-points, 6 steps) to 80 s (24 atoms, 135 k-points, 6 steps) on 16 vCPUs (Intel Xeon), summing to 1.9 min.", "r²SCAN relaxation, 2 runs (6 atoms, 400 k-points): 12 s (2 steps) and 17 s (8 steps) on 4 vCPUs (Intel Xeon).", "r²SCAN single point with band energies (6 atoms, 972 k-points, bands at 210 k-points, spin-polarised): 21 s on 16 vCPUs (Intel Xeon).", "Together these used 1.9 vCPU-hours."]}}